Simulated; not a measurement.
{"formula": "Sc2AuSn", "space_group": "I4/mmm", "property": "magnetic ground state among collinear orders", "method": {"name": "r²SCAN", "program": "dft", "known_error": "On metals with no moment on V to Ni or in an f shell in our tests, it told rightly whether a magnet has a net moment or is an antiferromagnet in 4 of 7, gave moments to 7 of 18 that have no magnetic order, and made weak magnets' moments several times too large. Its competing phases and elements may have used any of our builds. Put on one zero, their energies agreed within 0.13 meV per atom in nine of ten, but about one magnetic run in fifty ended in another state."}, "notes": ["The moments are spins alone, and a site's is that within a sphere whose radius is about 0.4 of its atom's shortest bond.", "The values with spin–orbit coupling rest on a further run, with no atom moved and the spins started along c. All the others leave it out."], "caution": "Some of these results are doubtful; see the notes after them.", "structure": {"cell": {"a": 4.469, "c": 8.234}, "sites": [["Sc", "4d", 0, 0.5, 0.25], ["Au", "2a", 0, 0, 0], ["Sn", "2b", 0, 0, 0.5]], "relaxed_in": "r²SCAN", "starting_structure": "a calculated one from the Alexandria database"}, "values": {"magnetic_order": "antiferromagnetic", "kind_of_order_is_decided_in_this_method": false, "net_moment_μB_per_formula_unit": 0.0, "site_moments_μB": {"Sc": [0.2, -0.2]}, "with_spin_orbit": {"sizes_of_spin_moments_μB": {"Sc": 0.22}}, "without_it_on_the_same_k_points": {"sizes_of_spin_moments_μB": {"Sc": 0.24}}, "list_of_orders": [{"order": "the ground state's order (spins opposed in all of the Sc–Sc pairs at 4.15 Å)", "energy_meV_per_magnetic_atom": -2.5}, {"order": "parallel spins", "energy_meV_per_magnetic_atom": 0}, {"order": "no moments", "energy_meV_per_magnetic_atom": 13.2}]}, "ground_state": {"method": "r²SCAN", "program": "dft", "energy_above_hull_meV_per_atom": 107}, "notes_on_the_results": {"notes": ["By their coarse meshes of k-points, the list's energies can be several meV off.", "The magnetic order is undecided, since the lowest states are too close to rank with confidence. One of them has a net moment of 0.4 μB per formula unit, and the values are for another. Spins are parallel out to 3.16 Å, and opposed in all of the Sc–Sc pairs at 4.12 Å and in none at 4.47 Å. The spins form alternating (001) layers, 4.1 Å apart. DFT often gives a metal weak moments that the real one lacks, so this one's may not be real.", "This is the lowest state found from ten collinear starts. The list's distances and energies, per Sc, are from rougher runs with fewer k-points, on the structure relaxed from parallel spins. With the two compared states relaxed and with the full k-points, this state lies 2.4 meV per Sc below parallel spins."]}}